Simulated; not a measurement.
{"formula": "TiSnO4", "space_group": "I-4m2", "property": "Mössbauer parameters", "of": {"nucleus": "119Sn"}, "method": {"name": "r²SCAN", "program": "dft", "known_error": "In our tests its isomer shifts missed 27 measured ones by 0.12 mm/s on average, and its splittings were typically a quarter off, and too large for tin(II)."}, "notes": ["The parameters are for atoms at rest. Velocities are for the γ ray of 23.87 keV. The splitting has the sign of eQVzz, for the excited level's tabulated quadrupole moment Q of −132 mb (Stone, IAEA, INDC(NDS)-0833, 2021).", "The isomer shift is against CaSnO₃ or SnO₂, from the density at the nucleus by a straight line that is fitted to the measured shifts of 27 sites. How well it ranks similar crystals hasn't been tested.", "Spin–orbit coupling is left out, which can move the gradients at and beside Sn. In our tests it moved some heavy elements' by next to nothing, and Bi's in Bi₂Se₃ by over half.", "The remaining notes are on the crystal's structure and ground state.", "The gap in r²SCAN is typically 20 to 30% too narrow, by our tests."], "values": {"sites": {"Sn": {"isomer_shift_mm_per_s": 0.05, "quadrupole_splitting_mm_per_s": -0.47, "Vzz_1e21_V_per_m2": 5.69, "asymmetry": 0, "Vzz_axis": "along c (towards a neighbouring O)"}}}, "structure": {"cell": {"a": 3.853, "c": 10.197}, "sites": [["Ti", "2a", 0, 0, 0], ["Sn", "2c", 0, 0.5, 0.25], ["O", "4e", 0, 0, 0.1954], ["O", "4f", 0, 0.5, 0.0424]], "relaxed_in": "r²SCAN", "starting_structure": "a calculated one from the Alexandria database"}, "ground_state": {"method": "r²SCAN", "program": "dft", "energy_above_hull_meV_per_atom": 82, "magnetic_order": "none"}, "notes_on_the_results": {"notes": ["By Löwdin's projections, Sn's valence shell holds 0.79 s and 1.42 p electrons, of which the p orbital along the axis of Vzz holds 0.46 electrons, and the two across it 0.48 each on average. These counts move charge from anions to cations, so they compare only between sites with like neighbours, and to about 0.03 electron. In our tests an imbalance of under 0.2 electron followed the gradient poorly. In a few test crystals an s electron was worth about +3.6 mm/s of shift, and a p electron −0.4.", "The remaining notes are on the crystal's structure and ground state.", "Another structure of this formula, one from the Materials Project in space group Cmmm, lies 56 meV per atom below the crystal."]}, "run_times": {"this_property": ["r²SCAN single point with electric field gradients (6 atoms, 512 k-points): 8 s on 4 vCPUs (AMD EPYC).", "r²SCAN single point (6 atoms, 512 k-points): 8 s on 4 vCPUs (AMD EPYC).", "Together these used 64 vCPU-seconds."]}}